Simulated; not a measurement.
{"formula": "Sr2RhBiN", "space_group": "P4/mmm", "property": "optical response and colour of a metal", "method": {"name": "r²SCAN+rVV10", "program": "dft", "known_error": "In our tests on 21 metals, its reflectance near 633 nm missed the measured one by 4 percentage points in the median, but by 19 to 28 in copper, TiN and AuAl₂, and in an earlier test by 38 in VN."}, "notes": ["The spectrum is that of independent particles, without local fields or spin–orbit coupling. The free electrons' damping isn't calculated, but taken as 0.1 eV. The transitions between bands are smeared by 0.1 eV, and their lifetimes, which would smooth peaks and dips, are left out.", "These are the figures of the magnetic order that is given, and can change much with that order. The plasma energy and colour can be far off if the moments are false.", "The lowest plasmon is taken as the first energy at which ε₁ rises through zero with an ε₂ under 2, or under 5 if that zero is sharp. The strongest peak of energy loss can lie far higher."], "caution": "The crystal's structure or ground state is in some doubt; see the notes after the results.", "structure": {"cell": {"a": 5.687, "c": 3.75}, "sites": [["Sr", "2e", 0, 0.5, 0.5], ["Rh", "1a", 0, 0, 0], ["Bi", "1c", 0.5, 0.5, 0], ["N", "1b", 0, 0, 0.5]], "relaxed_in": "r²SCAN+rVV10", "starting_structure": "a calculated one from the Alexandria database"}, "values": {"unscreened_plasma_energy_of_free_electrons_eV": 3.78, "least_unscreened_plasma_energy_over_polarisations_eV": 2.78, "polarisation_of_plasmon_and_onset": "along c", "lowest_plasmon_eV": 7.58, "interband_onset_eV": null, "reflectance_percent": {"450 nm": 46, "550 nm": 47, "633 nm": 47, "650 nm": 46}, "permittivity_at_633_nm": {"ε1": -1.1, "ε2": 4.8}, "dip_in_reflectance": {"wavelength_nm": 740, "reflectance_percent": 44}, "interband_ε2": {"0.5 eV": 51, "0.75 eV": 32, "1 eV": 15, "1.25 eV": 9.8, "1.5 eV": 4.8, "2 eV": 4.6, "3 eV": 6.0, "5 eV": 5.7}, "plasmonic_quality_−ε1/ε2_at_633_nm": 0.24, "colour_CIELAB": {"L*": 74, "a*": -2, "b*": 2, "C*": 3}, "sunlight_absorbed_by_an_opaque_piece_percent": 48, "daylight_through_a_10_nm_film_percent": 46, "width_of_hyperbolic_range_eV": 0.84, "absorption_of_a_small_sphere_in_water_um2_per_um3": {"400 to 700 nm": 23, "700 to 1350 nm": 8.9}, "mean_interband_ε2_from_800_to_2500_nm": 20}, "ground_state": {"method": "r²SCAN+rVV10", "program": "dft", "energy_above_hull_meV_per_atom": 69, "magnetic_order": "antiferromagnetic", "kind_of_order_is_decided_in_this_method": false}, "notes_on_the_results": {"notes": ["A reflectance is a flat surface's at normal incidence, and the colour is that of its mirror reflection in daylight. They and ε are means over polarisations. The film is free-standing, and the sunlight is AM1.5G. The sphere is far smaller than the wavelength, and a value for a range is a mean over photon energy. The dip is the lowest clear local minimum from 390 to 750 nm, and its place is only rough.", "The crystal is so anisotropic that the film is calculated from the whole tensor of ε, and not from its mean. The film's value is the daylight that passes through flat grains which are much wider than the wavelength, averaged over all their orientations, for unpolarised light that falls face on. A single crystal 10 nm thick would pass 38 to 54%, depending on its orientation. A film whose grains are far smaller than its thickness would pass 46%, by Bruggeman's effective medium. We haven't tested either model of the grains against a measured film, and grains of a size between them can give a value outside both.", "The free electrons' plasma energy is 3.78 eV (2.8 across c and 5.2 along c). The plasmon is given for light polarised along c, where the crystal conducts best. That polarisation's ε₁ first rises through zero at 4.01 eV, but with an ε₂ of 3.2 that is too damped to count as a plasmon. With such a loss a zero counts only if its width is under a fifth of its energy, and this one's width is 2.23 eV. The lowest zero that is sharp, or has little loss, is the plasmon at 7.58 eV. By axis, the lowest plasmons are: none under 8 eV (a zero at 0.92 eV is too damped) across c and 7.58 eV (a zero at 4.01 eV is too damped) along c.", "Up to 8 eV, the mean ε₂ of the transitions between bands has local peaks of 8.2 at 2.7 eV and 6.1 at 5.3 eV. For light polarised along c, the ε₂ of the transitions between bands is already over 1 at 0.3 eV, the lowest energy that is looked at, so no onset is given. A clear window, in which it stays under 1 just above the plasmon, is looked for only where the plasmon lies under 5 eV.", "At 633 nm, by axis, ε is 6.0 + 5.2i across c and −15 + 4.2i along c. Depending on the polarisation, it reflects 26% across c and 88% along c, a contrast of 63 points by the unrounded values.", "Between 0.5 and 5 eV, a small sphere of it in water absorbs with its most prominent peak at 1.39 eV, where its cross-section for each volume is 16 μm² per μm³ and ε is −1.0 + 5.3i for the polarisation that absorbs most. By 5 eV that cross-section has risen further, to 51. The sphere's plasmon needs ε₁ near −3.5 and a small ε₂.", "From 1.68 eV to 2.52 eV the crystal is hyperbolic: ε₁ is negative for one polarisation and positive for another, and in both larger in size than ε₂. The loss matters least at 2.36 eV, where ε is 7.8 + 6.0i across c and −8.7 + 2.6i along c. Its lower end is set by the positive ε₁, and just beyond it ε is 3.9 + 3.9i across c. Its upper end is set by the positive ε₁, and just beyond it ε is 8.8 + 8.9i across c.", "The remaining notes are on the crystal's structure and ground state.", "The magnetic order is undecided, since the lowest states are too close to rank with confidence. Only some starts reach its moments, and DFT often gives such a metal moments that the real one lacks, so this one's may not be real."]}, "run_times": {"this_property": ["r²SCAN+rVV10 single point with independent-particle optics (10 atoms, 512 k-points, 156 bands, k·p interpolation between the k-points, spin-polarised): 79 s on 16 vCPUs (AMD EPYC)."]}}